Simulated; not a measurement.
{"formula": "SmPS4", "space_group": "I4_1/acd", "property": "relaxed structure and formation energy", "method": {"name": "r²SCAN", "program": "our DFT code", "known_error": "On compounds of trivalent lanthanides with 4f in the core in our tests, it missed measured volumes by 1.5% and five formation enthalpies by 0.1 eV per atom on average. Its competing phases and elements may have used any of our builds. Put on one zero, their energies agreed within 0.13 meV per atom in nine of ten, but about one magnetic run in fifty ended in another state."}, "notes": ["A learned potential took the relaxation's first steps, and DFT finished it. No distortion of lower symmetry was looked for, except any that an order of spins or orbitals brings, so the crystal may be unstable against one.", "The hull is built from a list of measured and predicted phases of these elements, in the same method. Most of those were relaxed by a learned potential and then loosely by DFT, which in a few left the potential's cell as it was.", "A label such as Sm1 counts that element's sites, in the structure's order.", "Sm is calculated as trivalent, with its 4f electrons held in the core, so their moment and levels are left out. Its PAW file is pslibrary's, regenerated with an added f projector that was set by agreement with VASP.", "Holding 4f in the core leaves false steps in formation energy from one lanthanide to the next. The energy above the hull mostly cancels these steps. A frozen 4f shell overstates the lanthanides' contraction. In our r²SCAN tests against measured cells, insulators' volumes were typically 2% too large with Pr or Nd and 1 to 2% too small with Dy to Tm, against 0.5% too large with Y, La or Lu. Sm's empty 4f level may really lie below the conduction band, and narrow the gap.", "The gap in r²SCAN is usually too narrow, unless a real 4f level lies inside it."], "caution": "Some of these results are doubtful; see the notes after them.", "structure": {"origin_choice": 2, "cell": {"a": 10.862, "c": 19.284}, "sites": [["Sm", "8a", 0, 0.25, 0.375], ["Sm", "8b", 0, 0.25, 0.125], ["P", "16e", 0.0377, 0, 0.25], ["S", "32g", 0.0666, 0.0027, 0.8378], ["S", "32g", 0.0906, 0.1131, 0.0024]], "relaxed_in": "r²SCAN", "before_relaxation": {"source": "a calculated one from the Materials Project", "space_group": "I4_1/acd", "origin_choice": 2, "cell": {"a": 10.86, "c": 19.278}, "sites": [["Sm", "8a", 0, 0.25, 0.375], ["Sm", "8b", 0, 0.25, 0.125], ["P", "16e", 0.0382, 0, 0.25], ["S", "32g", 0.0662, 0.0026, 0.8374], ["S", "32g", 0.091, 0.1128, 0.0023]]}}, "values": {"formation_energy_eV_per_atom": -1.251, "energy_above_hull_meV_per_atom": 0, "band_gap_eV": 2.62, "gap_is_direct": false, "least_direct_gap_eV": 2.64, "density_g_per_cm3": 3.62, "volume_Å3_per_atom": 23.7, "magnetic_order_without_4f_moments": "none", "dimensions_of_bonding": 3, "is_polar": false, "nearest_neighbours_Å": {"P–S": 2.04, "Sm–S": 2.87}, "neighbours": {"Sm1": "8 S (4 at 2.87 and 4 at 3.04 Å)", "Sm2": "8 S (4 at 2.93 and 4 at 2.96 Å)", "P": "4 S at 2.04 Å", "S1": "1 P at 2.04 Å and 2 Sm at 2.87 and 2.93 Å", "S2": "1 P at 2.04 Å and 2 Sm at 2.96 and 3.04 Å"}, "lowest_mixture_of_other_formulas": [{"formula": "Sm10S19", "space_group": "P4_2/n", "share_of_atoms": 0.483, "formation_energy_eV_per_atom": -2.101, "structure_is_from": "the Materials Project"}, {"formula": "P4S9", "space_group": "P2_1/c", "share_of_atoms": 0.379, "formation_energy_eV_per_atom": -0.225, "structure_is_from": "the Materials Project"}, {"formula": "P4S7", "space_group": "P2_1/c", "share_of_atoms": 0.138, "formation_energy_eV_per_atom": -0.229, "structure_is_from": "the Materials Project"}], "energy_above_that_mixture_meV_per_atom": -118}, "measured": ["Measured: volume 23.26 Å³/atom (diffraction)."], "notes_on_the_results": {"notes": ["Through its 8 S, each Sm shares edges with 2 Sm and 4 P, and corners with 4 Sm. Through its 4 S, P shares edges with 4 Sm.", "The formation energy is relative to rhombohedral Sm, black P (measured enthalpies usually start from red P or else from white P, which lies higher) and orthorhombic S₈.", "Learned potentials relaxed some other structures of this formula and put them higher, and DFT didn't calculate them, so one may still be lower. The nearest is in space group P2_1/c, and is estimated to lie about 15 meV per atom higher.", "The relaxed crystal is itself among the listed phases, one from the Materials Project, and the Materials Project or the COD lists a sample in its space group.", "No moments survive from a start with parallel spins.", "The band gap is indirect, from the zone-boundary point k = (0, 0, 1) to a point near k = (0.27, 0.07, 1). At their nearest, the two edges' k-points lie 0.16 Å⁻¹ apart. The least direct gap lies at a point near k = (0.2, 0, 1). Here k is in the reciprocal axes of the conventional cell."]}, "run_times": {"relaxation_and_ground_state": ["The learned potential PET-OMat, first guess at the structure, which DFT may not use (48 atoms): 16 s on 4 vCPUs (AMD EPYC).", "Our DFT code, r²SCAN single point, 2 runs (48 atoms): 18 s (32 k-points) and 58 s (16 k-points, spin-polarised) on 16 vCPUs (Intel Xeon).", "Our DFT code, r²SCAN relaxation (48 atoms, 16 k-points, 5 steps): 15 s on 16 vCPUs (Intel Xeon).", "Our DFT code, r²SCAN single point with band energies, 2 runs (48 atoms, 16 k-points): 28 s (bands at 12 k-points) and 31 s (bands at 32 k-points) on 16 vCPUs (Intel Xeon).", "Together these used 41 vCPU-minutes."]}}